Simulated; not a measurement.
{"formula": "CsNaAgI3", "space_group": "P2_1/m", "property": "relaxed structure and formation energy", "method": {"name": "r²SCAN+rVV10", "program": "our DFT code"}, "notes": ["A learned potential took the relaxation's first steps, and DFT finished it. No distortion of lower symmetry was looked for, except any that an order of spins or orbitals brings, so the crystal may be unstable against one.", "The values with spin–orbit coupling rest on a further run, with no atom moved. All the others leave it out. In our tests on six compounds, our DFT code and VASP differed by 0.01 eV per atom on average in the coupling's effect on the formation energy.", "The hull is built from a list of measured and predicted phases of these elements, in the same method. Most of those were relaxed by a learned potential and then loosely by DFT, which in a few left the potential's cell as it was.", "In our tests the cohesive energies of 22 transition metals missed by 0.4 eV per atom on average, and a compound carries its elements' errors in proportion.", "A label such as I1 counts that element's sites, in the structure's order.", "The formation energy is relative to bcc Cs, bcc Na, fcc Ag and solid I₂.", "Our list of phases has no other structure of this formula, so none was compared.", "r²SCAN+rVV10 puts Cu's and Ag's filled d levels too high, so such a compound's gap is typically 1 to 2 eV too narrow, and can close.", "With spin–orbit coupling a gap in r²SCAN+rVV10 is usually too narrow, so it needn't be nearer the real one than the gap without."], "structure": {"cell": {"a": 10.084, "b": 4.647, "c": 10.644, "beta": 107.17}, "sites": [["Cs", "2e", 0.2033, 0.25, 0.2393], ["Na", "2e", 0.6579, 0.25, 0.1303], ["Ag", "2e", 0.0692, 0.25, 0.5852], ["I", "2e", 0.1127, 0.25, 0.8611], ["I", "2e", 0.5342, 0.25, 0.8249], ["I", "2e", 0.776, 0.25, 0.46]], "relaxed_in": "r²SCAN+rVV10", "before_relaxation": {"source": "a calculated one from the Alexandria database", "space_group": "P2_1/m", "cell": {"a": 10.31, "b": 4.761, "c": 11.059, "beta": 107.01}, "sites": [["Cs", "2e", 0.2017, 0.25, 0.2316], ["Na", "2e", 0.653, 0.25, 0.1302], ["Ag", "2e", 0.0741, 0.25, 0.5892], ["I", "2e", 0.1143, 0.25, 0.8554], ["I", "2e", 0.5388, 0.25, 0.8312], ["I", "2e", 0.7843, 0.25, 0.4646]]}}, "values": {"formation_energy_eV_per_atom": -1.167, "energy_above_hull_meV_per_atom": 19, "cohesive_energy_eV_per_atom": 2.74, "band_gap_eV": 2.92, "gap_is_direct": true, "least_direct_gap_eV": 2.92, "density_g_per_cm3": 4.49, "volume_Å3_per_atom": 39.71, "magnetic_order": "none", "formation_energy_with_spin_orbit_eV_per_atom": -1.154, "band_gap_with_spin_orbit_eV": 2.65, "least_direct_gap_with_spin_orbit_eV": 2.65, "dimensions_of_bonding": 3, "is_polar": false, "nearest_neighbours_Å": {"Ag–I": 2.84, "Na–I": 3.12, "Cs–I": 3.73}, "neighbours": {"Cs": "7 I at 3.73 to 3.91 Å", "Na": "6 I at 3.12 to 3.36 Å [NaI₆ octahedron, angles 83 to 95°]", "Ag": "4 I (1 at 2.84, 1 at 2.86 and 2 at 2.92 Å) and 2 Ag at 3.02 Å [AgI₄ tetrahedron, angles 104 to 117°]", "I1": "1 Ag at 2.84 Å, 2 Na at 3.26 Å and 3 Cs (2 at 3.83 and 1 at 3.86 Å)", "I2": "3 Na (1 at 3.12 and 2 at 3.15 Å) and 2 Cs at 3.73 Å", "I3": "3 Ag (1 at 2.86 and 2 at 2.92 Å), 1 Na at 3.36 Å and 2 Cs at 3.91 Å"}, "lowest_mixture_of_other_formulas": [{"formula": "NaI", "space_group": "Fm-3m", "share_of_atoms": 0.333, "formation_energy_eV_per_atom": -1.472, "structure_is_from": "the Materials Project"}, {"formula": "CsAg2I3", "space_group": "Pnma", "share_of_atoms": 0.333, "formation_energy_eV_per_atom": -0.788, "structure_is_from": "the Materials Project"}, {"formula": "Cs2AgI3", "space_group": "Pnma", "share_of_atoms": 0.333, "formation_energy_eV_per_atom": -1.296, "structure_is_from": "the Materials Project"}], "energy_above_that_mixture_meV_per_atom": 19}, "notes_on_the_results": {"notes": ["Through its 6 I, Na shares edges with 4 Na and 2 Ag, and a corner with 1 Ag. Through its 4 I, Ag shares edges with 2 Na and 2 Ag, and corners with 1 Na and 2 Ag (Ag–I–Ag 106°). That count leaves out Cs.", "No moments survive from a start with parallel spins.", "The band gap is direct, at Γ."], "on_the_method": {"known_error": "On compounds with a large volume per atom in our tests, it missed measured formation enthalpies by 0.06 eV per atom and volumes by 1.7% on average. Its competing phases and elements may have used any of our builds. Put on one zero, their energies agreed within 0.13 meV per atom in nine of ten, but about one magnetic run in fifty ended in another state."}}, "run_times": {"relaxation_and_ground_state": ["The learned potential PET-MAD, first guess at the structure, which DFT may not use (12 atoms): 11 s on 4 vCPUs (AMD EPYC).", "Our DFT code, r²SCAN+rVV10 single point, 2 runs (12 atoms): 12 s (16 k-points) and 32 s (24 k-points, spin-polarised) on 4 vCPUs (Intel Xeon).", "Our DFT code, r²SCAN+rVV10 relaxation, 2 runs (12 atoms): 17 s (80 k-points, 2 steps) and 26 s (24 k-points, 7 steps) on 16 vCPUs (Intel Xeon).", "Our DFT code, r²SCAN+rVV10 single point with band energies (12 atoms, 24 k-points, bands at 57 k-points): 23 s on 16 vCPUs (Intel Xeon).", "Our DFT code, r²SCAN+rVV10 single point with band energies (12 atoms, 24 k-points, bands at 10 k-points): 18 s on 4 vCPUs (Intel Xeon).", "Our DFT code, r²SCAN+rVV10+SOC single point with band energies, 2 runs (12 atoms, 16 k-points): 17 s (bands at 12 k-points) and 30 s (with a search for the band edges over many further k-points) on 16 vCPUs (Intel Xeon).", "Together these used 35 vCPU-minutes."]}}